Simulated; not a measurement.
{"formula": "NaBaVF6", "space_group": "P312", "property": "refractive index and optical absorption", "method": {"name": "r²SCAN+U by independent particles, moved to HSE06's gap, without excitons, local fields, phonons or spin–orbit coupling", "program": "dft", "known_error": "We have no test on magnets, and in our tests on 54 other crystals with direct gaps over 1.2 eV, it missed the refractive index measured below the gap by 3% on average."}, "notes": ["In a magnet one shift for all transitions is crude, and those within an ion's own shell, which colour many such crystals, are missing.", "The onsets share the error of HSE06's gap. In our tests on 44 magnetic insulators of 3d metals, HSE06 missed the measured gap, mostly an edge of absorption, by 0.7 eV on average, and was usually too wide.", "Coordinates of k are in the reciprocal axes of the conventional cell.", "The remaining notes are on the crystal's structure and ground state.", "In our tests on five chlorides and bromides, the gap in r²SCAN with a U was up to 1.5 eV too narrow. We have tested no fluoride, whose gap may be several eV too narrow.", "r²SCAN+U can choose the wrong magnetic order, or give one to a crystal that really has none."], "caution": "Some of these results are doubtful; see the notes after them.", "values": {"refractive_index_at_long_wavelengths": 1.44, "electronic_permittivity": 2.07, "refractive_index_at_589_nm": 1.45, "birefringence_at_long_wavelengths": 0.002, "birefringence_at_589_nm": 0.002, "abbe_number": 78, "onset_of_direct_absorption_at_1_per_μm_eV": 7.38, "onset_above_band_gap_eV": 3.66, "onset_of_direct_absorption_at_10_per_μm_eV": 7.65, "direct_absorption_at_589_nm_per_μm": 0, "efficiency_of_an_ideal_solar_cell_0.5_μm_thick_by_direct_absorption_percent": 0.0}, "structure": {"cell": {"a": 5.607, "c": 5.421}, "sites": [["Na", "1a", 0, 0, 0], ["Ba", "1d", "1/3", "2/3", 0.5], ["V", "1e", "2/3", "1/3", 0], ["F", "6l", 0.3754, 0.0535, 0.7952]], "relaxed_in": "r²SCAN+U (U = 1 eV on V)", "starting_structure": "a calculated one from the Alexandria database"}, "ground_state": {"method": "r²SCAN+U", "program": "dft", "energy_above_hull_meV_per_atom": 26, "magnetic_order": "ferromagnetic", "kind_of_order_is_decided_in_this_method": false}, "notes_on_the_results": {"notes": ["Every transition is moved up by 1.84 eV, which makes the least direct gap 3.75 eV, as in HSE06. The band gap in HSE06 is 3.72 eV, and without phonons nothing is absorbed between the two.", "The transition across r²SCAN+U's least direct gap, at a point near k = (0, 0, 0.12), is forbidden or nearly so: its Kane energy 2|p|²/m is under 0.01 eV. No transition at that point up to 3.0 eV higher has a mean Kane energy of 1 eV.", "Direct absorption that is under 1 per μm, but can still matter in a thick piece, begins at the least direct gap of 3.75 eV.", "Some polarisation reaches 1 per μm at 6.00 eV, but from 6.06 to 7.37 eV none does, and only at 7.41 eV do they all. By axis, it is first reached at 7.37 eV across c and 6.00 eV along c. In between, the strongest absorption falls back to 0.02 per μm, at 6.28 eV.", "Up to 11 eV, the mean ε₂, smoothed by 0.1 eV, has peaks of 0.88 at 7.8 eV, 0.72 at 9.0 eV and 2.2 at 10.3 eV.", "A weaker band lies below the main absorption, and the onset at 1 per μm may be either's.", "The remaining notes are on the crystal's structure and ground state.", "The crystal lies 26 meV per atom above another structure of this formula, one from the Materials Project in space group Pna2_1.", "The magnetic order is undecided, since the lowest states are too close to rank with confidence."]}, "run_times": {"this_property": ["HSE06 single point with band energies (9 atoms, 4×4×4 k-mesh, bands at 3 k-points, spin-polarised): 35 s on 16 vCPUs (Intel Xeon).", "r²SCAN+U single point with independent-particle optics (9 atoms, 384 k-points, 79 bands, k·p interpolation between the k-points, spin-polarised): 2.6 min on 4 vCPUs (Intel Xeon).", "r²SCAN+U single point with independent-particle optics (9 atoms, 384 k-points, 1 k-point for the optics, 25 empty bands, spin-polarised): 1.9 min on 4 vCPUs (Intel Xeon).", "Together these used 27 vCPU-minutes."]}}